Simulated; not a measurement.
{"material": "amorphous Y₀.₇La₀.₃O₁.₀₉N₀.₂₇ on Si", "family": "amorphous insulators on silicon, germanium and other cubic channels", "design": {"channel": "Si", "host": "Y", "guest": "La", "share": 0.3, "nitrogen": 0.2}, "what": "one cell of amorphous Y₀.₇La₀.₃O₁.₀₉N₀.₂₇", "formula": "La12Y29N11O45", "method": "Quenched from the melt with the learned potential PET-MAD, which also gave the vibrations, and relaxed with its cell in r²SCAN (our DFT code). The gap with vibrations is from one snapshot, so its difference from the gap at rest is noisy. A gap is at Γ. It passes over one filled level for every 20 anions, and up to as many empty ones that are spread over fewer than ten atoms. The optical permittivity is from r²SCAN in VASP.", "check_against_measurements": {"summary": "This method failed its check, against internal photoemission from one group on 12 channels and photoemission from seven groups on silicon. Between channels, a change in the insulator's conduction edge over the channel's valence edge was 0.68 eV off (root mean square), where 0.5 was allowed and predicting no change gives 0.70. A change of insulator was 0.69 eV off for electrons, against 0.64, and 0.87 for holes, against 0.92. Without silica, both were about twice as far off as predicting no change. Against internal photoemission, the conduction edges of insulators other than silica lay 0.5 eV too low on silicon, on average, and 0.5 eV too high on germanium. Barriers for holes were 0.7 eV too high on average, and Al₂O₃'s and HfO₂'s on silicon 0.9 to 2.3 eV too high. Nine of the alloy channels weren't compared, SiGe among them. The channel's gap, which the barrier for electrons subtracts, is unchecked, as are the density, the permittivity and the bonds.", "properties": {}}, "caveats": ["By our own rule, a cell is partly crystallised if its cations' strongest Bragg peak is over half a perfect crystal's. Glassy ones have 0.15 to 0.4 of it, and some lie between.", "The hybrid's gaps of these glasses can miss those of real films by about 2 eV either way. Silica's is 9.9 eV against a measured 8.9 (Afanas'ev and Stesmans, 2000)."], "quench_ps": 14.1, "partly_crystallised": true, "density_g_cm3": 5.296, "optical_permittivity_zz": 4.491, "gap_ev": {"r2scan": 2.482, "hse06": 3.221, "dielectric_dependent_pbe0": 3.745, "dielectric_dependent_pbe0_with_vibrations": 3.697}, "cations": {"La": {"anions_around": 6.0, "median_bond_angstrom": 2.5}, "Y": {"anions_around": 5.69, "median_bond_angstrom": 2.288}}, "largest_force_left_ev_angstrom": 0.024, "structure_from_learned_potential": {"lattice_angstrom": [[11.711, 0.0, 0.0], [0.0, 11.711, 0.0], [0.0, 0.0, 11.711]], "sites_fractional": [["La", 0.178, 0.4737, 0.5284], ["O", 0.5716, 0.9004, 0.9867], ["La", 0.2658, 0.248, 0.3221], ["O", 0.7286, 0.1087, 0.7109], ["O", 0.1295, 0.7404, 0.1317], ["O", 0.0756, 0.9672, 0.161], ["La", 0.6992, 0.1145, 0.3683], ["La", 0.4818, 0.4116, 0.6204], ["Y", 0.3163, 0.2048, 0.798], ["Y", 0.8784, 0.9605, 0.5881], ["Y", 0.4201, 0.7201, 0.6815], ["Y", 0.8306, 0.2554, 0.614], ["Y", 0.111, 0.2073, 0.6198], ["O", 0.6363, 0.1589, 0.0191], ["O", 0.803, 0.6085, 0.6538], ["O", 0.1734, 0.1297, 0.4617], ["Y", 0.5814, 0.0062, 0.6406], ["O", 0.794, 0.3844, 0.4792], ["La", 0.8786, 0.0954, 0.8691], ["O", 0.2325, 0.0626, 0.6929], ["O", 0.6462, 0.3327, 0.6817], ["N", 0.0423, 0.5711, 0.3779], ["O", 0.0631, 0.7764, 0.8858], ["O", 0.8826, 0.3513, 0.763], ["Y", 0.811, 0.8023, 0.3122], ["N", 0.53, 0.5704, 0.7327], ["Y", 0.942, 0.703, 0.7556], ["Y", 0.9059, 0.5355, 0.5169], ["O", 0.8736, 0.1265, 0.4651], ["Y", 0.7492, 0.4829, 0.7749], ["O", 0.2875, 0.6535, 0.5577], ["N", 0.406, 0.7691, 0.2787], ["Y", 0.3968, 0.6381, 0.4103], ["N", 0.3411, 0.8385, 0.0353], ["O", 0.2948, 0.0723, 0.2114], ["Y", 0.4165, 0.9366, 0.8872], ["O", 0.7946, 0.835, 0.7091], ["O", 0.5063, 0.7556, 0.5144], ["N", 0.7674, 0.65, 0.4183], ["Y", 0.4961, 0.7526, 0.1041], ["Y", 0.2529, 0.8743, 0.2057], ["O", 0.5451, 0.853, 0.7471], ["Y", 0.6884, 0.8064, 0.8696], ["O", 0.6219, 0.473, 0.1518], ["La", 0.989, 0.399, 0.9324], ["O", 0.1295, 0.503, 0.0397], ["O", 0.3346, 0.0944, 0.9591], ["La", 0.6886, 0.4825, 0.3437], ["O", 0.1954, 0.8979, 0.3965], ["O", 0.946, 0.8731, 0.4293], ["Y", 0.2931, 0.0041, 0.5204], ["N", 0.3665, 0.3023, 0.1477], ["O", 0.7534, 0.2752, 0.2712], ["N", 0.4732, 0.0383, 0.4869], ["O", 0.0441, 0.6049, 0.6308], ["O", 0.6473, 0.8223, 0.215], ["O", 0.4834, 0.101, 0.7729], ["Y", 0.7758, 0.5953, 0.0631], ["O", 0.8179, 0.9998, 0.2502], ["O", 0.7021, 0.9132, 0.488], ["O", 0.9672, 0.1044, 0.688], ["N", 0.8569, 0.5962, 0.8959], ["Y", 0.1339, 0.9243, 0.7826], ["N", 0.0239, 0.3448, 0.5221], ["Y", 0.4431, 0.1308, 0.1115], ["Y", 0.4346, 0.4642, 0.2051], ["Y", 0.9872, 0.8507, 0.0425], ["N", 0.388, 0.5573, 0.0434], ["La", 0.0972, 0.7485, 0.4854], ["Y", 0.5249, 0.5119, 0.9215], ["O", 0.2833, 0.3182, 0.6327], ["La", 0.2331, 0.6894, 0.9667], ["O", 0.3008, 0.4573, 0.3525], ["La", 0.0266, 0.0311, 0.3367], ["O", 0.6764, 0.3942, 0.9291], ["La", 0.9467, 0.3263, 0.334], ["Y", 0.2789, 0.3943, 0.9989], ["O", 0.5174, 0.4911, 0.4292], ["Y", 0.693, 0.9805, 0.1071], ["N", 0.1614, 0.278, 0.8995], ["O", 0.0305, 0.857, 0.6493], ["O", 0.4384, 0.3413, 0.8579], ["O", 0.0873, 0.2221, 0.2428], ["O", 0.896, 0.2332, 0.0072], ["O", 0.2971, 0.8214, 0.7858], ["Y", 0.6022, 0.2295, 0.8389], ["O", 0.5652, 0.0478, 0.2344], ["O", 0.6218, 0.6672, 0.9791], ["O", 0.8154, 0.9179, 0.9684], ["Y", 0.5283, 0.8903, 0.363], ["Y", 0.6882, 0.7307, 0.5707], ["La", 0.1473, 0.1288, 0.0532], ["O", 0.0466, 0.0089, 0.9261], ["Y", 0.7409, 0.3096, 0.0886], ["O", 0.8886, 0.719, 0.1561], ["O", 0.8852, 0.4569, 0.1434], ["Y", 0.0343, 0.5893, 0.1892]]}, "structure_after_r2scan": {"lattice_angstrom": [[11.934, 0.098, 0.038], [0.098, 11.668, 0.112], [0.038, 0.112, 11.529]], "sites_fractional": [["La", 0.1751, 0.4744, 0.5309], ["O", 0.5604, 0.9162, 0.9847], ["La", 0.2641, 0.2529, 0.3276], ["O", 0.7354, 0.0938, 0.6881], ["O", 0.129, 0.7431, 0.1351], ["O", 0.0768, 0.9704, 0.1645], ["La", 0.7028, 0.1103, 0.3624], ["La", 0.4848, 0.4141, 0.6189], ["Y", 0.3194, 0.2103, 0.7929], ["Y", 0.8689, 0.958, 0.593], ["Y", 0.4137, 0.7232, 0.6786], ["Y", 0.8324, 0.2487, 0.6094], ["Y", 0.11, 0.2057, 0.6257], ["O", 0.6912, 0.154, 0.9944], ["O", 0.8025, 0.6, 0.6603], ["O", 0.1729, 0.128, 0.4662], ["Y", 0.5767, 0.0081, 0.6337], ["O", 0.7975, 0.3862, 0.4805], ["La", 0.8755, 0.1111, 0.8755], ["O", 0.2345, 0.0619, 0.6997], ["O", 0.649, 0.3286, 0.6804], ["N", 0.0464, 0.5773, 0.3831], ["O", 0.0555, 0.7784, 0.8913], ["O", 0.8739, 0.3184, 0.7795], ["Y", 0.8096, 0.8047, 0.3157], ["N", 0.5249, 0.572, 0.7256], ["Y", 0.9356, 0.6977, 0.7632], ["Y", 0.9072, 0.5356, 0.5176], ["O", 0.8759, 0.1284, 0.4588], ["Y", 0.7574, 0.4672, 0.7795], ["O", 0.2857, 0.6516, 0.5583], ["N", 0.4073, 0.7716, 0.275], ["Y", 0.3937, 0.6382, 0.408], ["N", 0.3376, 0.8393, 0.0331], ["O", 0.2888, 0.0689, 0.2172], ["Y", 0.4033, 0.9414, 0.8801], ["O", 0.7846, 0.8251, 0.7071], ["O", 0.5035, 0.7519, 0.5112], ["N", 0.7689, 0.649, 0.4218], ["Y", 0.4948, 0.7558, 0.1], ["Y", 0.2507, 0.8725, 0.2069], ["O", 0.5327, 0.8576, 0.7433], ["Y", 0.6769, 0.8231, 0.8651], ["O", 0.6261, 0.486, 0.1469], ["La", 0.0028, 0.4035, 0.9324], ["O", 0.1367, 0.503, 0.046], ["O", 0.3303, 0.0985, 0.9594], ["La", 0.6938, 0.4852, 0.3396], ["O", 0.1945, 0.8948, 0.4029], ["O", 0.9434, 0.8741, 0.431], ["Y", 0.292, 0.0003, 0.5241], ["N", 0.3735, 0.2999, 0.1522], ["O", 0.7498, 0.2767, 0.2678], ["N", 0.4665, 0.033, 0.4819], ["O", 0.0396, 0.5998, 0.6405], ["O", 0.6483, 0.8193, 0.2113], ["O", 0.4855, 0.1056, 0.77], ["Y", 0.779, 0.6026, 0.0641], ["O", 0.8164, 0.9977, 0.2445], ["O", 0.698, 0.9083, 0.4816], ["O", 0.9733, 0.0932, 0.6891], ["N", 0.8686, 0.5688, 0.902], ["Y", 0.1193, 0.9293, 0.7816], ["N", 0.0218, 0.3441, 0.5266], ["Y", 0.4286, 0.1189, 0.1189], ["Y", 0.4417, 0.4625, 0.2085], ["Y", 0.9852, 0.8584, 0.0478], ["N", 0.3918, 0.5592, 0.0416], ["La", 0.0925, 0.7494, 0.4939], ["Y", 0.5296, 0.518, 0.9207], ["O", 0.2836, 0.3164, 0.6239], ["La", 0.2297, 0.6921, 0.9684], ["O", 0.3038, 0.4611, 0.3525], ["La", 0.0321, 0.0312, 0.3436], ["O", 0.6687, 0.3898, 0.9294], ["La", 0.9443, 0.3232, 0.333], ["Y", 0.2878, 0.3958, 0.0004], ["O", 0.5186, 0.4917, 0.4155], ["Y", 0.6939, 0.98, 0.1014], ["N", 0.1715, 0.2888, 0.8942], ["O", 0.017, 0.8509, 0.6559], ["O", 0.4407, 0.345, 0.8548], ["O", 0.0913, 0.2273, 0.2439], ["O", 0.9227, 0.2396, 0.0214], ["O", 0.286, 0.8246, 0.7804], ["Y", 0.6009, 0.2311, 0.839], ["O", 0.5679, 0.0505, 0.2273], ["O", 0.6274, 0.6753, 0.9697], ["O", 0.8125, 0.913, 0.964], ["Y", 0.5296, 0.8871, 0.3612], ["Y", 0.6828, 0.7204, 0.5744], ["La", 0.1395, 0.1356, 0.0527], ["O", 0.0401, 0.0149, 0.9304], ["Y", 0.7575, 0.3126, 0.0837], ["O", 0.8908, 0.7221, 0.1568], ["O", 0.8829, 0.4624, 0.1579], ["Y", 0.0351, 0.5917, 0.1927]]}, "run_times": ["r²SCAN and HSE06 on the channel's crystal in our DFT code (8 atoms): 26 s on 16 vCPUs (Intel Xeon).", "melt, quench and vibrations of the glass with PET-MAD, 6 runs (97 atoms): 1,737 to 1,925 s each on 4 vCPUs (AMD EPYC).", "r²SCAN relaxation of the glass in our DFT code, 6 runs (97 atoms): 160 to 676 s each on 16 vCPUs (AMD EPYC, Intel Xeon).", "levels of the glass in our DFT code, once with HSE06 and twice with dielectric-dependent PBE0, 6 runs (97 atoms): 251 to 641 s each on 16 vCPUs (AMD EPYC, Intel Xeon).", "melt and quench of the insulator on the channel with PET-MAD, 10 runs (211 atoms): 468 to 2,856 s each on 16 vCPUs (AMD EPYC, Intel Xeon).", "r²SCAN relaxation of the stack in our DFT code, 10 runs (211 atoms): 147 to 330 s each on 16 vCPUs (AMD EPYC, Intel Xeon)."]}